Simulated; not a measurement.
{"formula": "PbSn(PO4)2", "space_group": "P2_1/c", "property": "Bader charges", "method": {"name": "r²SCAN, with Bader's analysis of the density", "program": "our DFT code", "known_error": "In our tests on over 100 crystals, our DFT code's and VASP's mean charges of an element differed by 0.01 e in the median, and by about 0.3 e at most, in perchlorates, where our DFT code's match a calculation with all the electrons."}, "notes": ["A Bader charge is not an oxidation state: in a salt it's usually smaller, and in an alloy it also counts how the atoms share the space.", "Our own script averages the atoms' charges, and gives any maximum of the density on a bond between two like atoms of a non-metal or metalloid to those atoms.", "The values leave out spin–orbit coupling.", "The remaining notes are on the crystal's structure and ground state.", "The gap in r²SCAN is typically 20 to 30% too narrow, by our tests.", "With spin–orbit coupling a gap in r²SCAN is usually too narrow, so it needn't be nearer the real one than the gap without."], "caution": "The crystal's structure or ground state is in some doubt; see the notes after the results.", "structure": {"cell": {"a": 4.856, "b": 14.801, "c": 9.897, "beta": 116.52}, "sites": [["Pb", "4e", 0.1218, 0.0988, 0.4081], ["Sn", "4e", 0.1857, 0.1418, 0.9506], ["P", "4e", 0.1744, 0.7367, 0.8894], ["P", "4e", 0.4485, 0.5239, 0.7038], ["O", "4e", 0.021, 0.6787, 0.4173], ["O", "4e", 0.0681, 0.7336, 0.716], ["O", "4e", 0.1044, 0.5388, 0.662], ["O", "4e", 0.1081, 0.6502, 0.949], ["O", "4e", 0.3695, 0.0046, 0.627], ["O", "4e", 0.4316, 0.1091, 0.8387], ["O", "4e", 0.4698, 0.2486, 0.5365], ["O", "4e", 0.4798, 0.0617, 0.1227]], "relaxed_in": "r²SCAN", "starting_structure": "a calculated one from the Materials Project"}, "values": {"mean_charges_e": {"Pb": 1.56, "Sn": 2.74, "P": 3.89, "O": -1.51}, "mean_basin_volumes_Å3": {"Pb": 22.6, "Sn": 9.5, "P": 2.8, "O": 15.0}}, "ground_state": {"method": "r²SCAN", "program": "our DFT code", "energy_above_hull_meV_per_atom": 0, "magnetic_order": "none"}, "notes_on_the_results": {"notes": ["The remaining notes are on the crystal's structure and ground state.", "The ground state's band edges weren't searched for again with spin–orbit coupling, so its gap with that may be too wide."]}, "run_times": {"this_property": ["Our DFT code, r²SCAN single point with Bader charges (48 atoms, 64 k-points): 53 s on 16 vCPUs (AMD EPYC)."]}}